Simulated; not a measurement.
{"formula": "Cu2AsO4", "space_group": "I4_1/amd", "property": "relaxed structure and formation energy", "method": {"name": "r²SCAN", "program": "dft", "known_error": "On oxides and halides in our tests, it missed measured formation enthalpies by 0.07 eV per atom and volumes by 1% on average. Its competing phases and elements may have used any of our builds. Put on one zero, their energies agreed within 0.13 meV per atom in nine of ten, but about one magnetic run in fifty ended in another state."}, "notes": ["The hull is built from a list of measured and predicted phases of these elements, in the same method. Most of those were relaxed by a learned potential and then loosely by DFT, which in a few left the potential's cell as it was.", "In our tests the cohesive energies of 22 transition metals missed by 0.4 eV per atom on average, and a compound carries its elements' errors in proportion.", "The states at the Fermi level are averaged over about 0.1 eV.", "The formation energy is relative to fcc Cu, black As (not its usual form) and O₂ molecules.", "r²SCAN binds monovalent Cu in oxides too weakly against divalent Cu and the metal, by about 0.1 eV for each Cu atom in our test against measurement. So it makes Cu₂O unstable against CuO and Cu, though the real one is stable.", "Without a U, r²SCAN can turn an insulating oxide or halide with moments into a metal.", "r²SCAN can give a metal moments that are too large, or that the real one lacks, and can choose the wrong order."], "caution": "Some of these results are doubtful; see the notes after them.", "values": {"formation_energy_eV_per_atom": -0.953, "energy_above_hull_meV_per_atom": 50, "cohesive_energy_eV_per_atom": 4.1, "band_gap_eV": 0.0, "states_at_fermi_level_per_eV_per_atom": 0.4, "unenhanced_sommerfeld_coefficient_mJ_per_K2_per_mol_of_atoms": 0.95, "density_g_per_cm3": 5.57, "volume_Å3_per_atom": 11.33, "magnetic_order": "ferromagnetic", "kind_of_order_is_decided_in_this_method": false, "net_moment_μB_per_formula_unit": 1.0, "dimensions_of_bonding": 3, "is_polar": false, "nearest_neighbours_Å": {"As–O": 1.71, "Cu–O": 2.0}, "neighbours": {"Cu": "6 O (4 at 2.00 and 2 at 2.80 Å) [CuO₄ square]", "As": "4 O at 1.71 Å [AsO₄ tetrahedron]", "O": "1 As at 1.71 Å and 3 Cu (2 at 2.00 and 1 at 2.80 Å)"}, "shortest_distances_of_other_pairs_Å": {"Cu–Cu": 2.81}, "lowest_mixture_of_other_formulas": [{"formula": "Cu3(AsO4)2", "space_group": "P-1", "share_of_atoms": 0.464, "formation_energy_eV_per_atom": -1.077, "structure_is_from": "the Materials Project"}, {"formula": "CuO", "space_group": "C2/c", "share_of_atoms": 0.286, "formation_energy_eV_per_atom": -0.771, "structure_is_from": "the Materials Project"}, {"formula": "CuAs2O4", "space_group": "P4_2/mbc", "share_of_atoms": 0.25, "formation_energy_eV_per_atom": -1.13, "structure_is_from": "the Materials Project"}], "energy_above_that_mixture_meV_per_atom": 50}, "structure": {"origin_choice": 2, "cell": {"a": 5.622, "c": 10.04}, "sites": [["Cu", "8c", 0, 0, 0], ["As", "4b", 0, 0.25, 0.375], ["O", "16h", 0, 0.0011, 0.7214]], "relaxed_in": "r²SCAN", "before_relaxation": {"source": "a calculated one from the Open Quantum Materials Database", "space_group": "I4_1/amd", "origin_choice": 2, "cell": {"a": 5.784, "c": 8.838}, "sites": [["Cu", "8c", 0, 0, 0], ["As", "4b", 0, 0.25, 0.375], ["O", "16h", 0, 0.0028, 0.7334]]}}, "notes_on_the_results": {"notes": ["DFT reaches this structure both by itself and after a learned potential has taken the relaxation's first steps. No distortion of lower symmetry was looked for, except any that an order of spins or orbitals brings, so the crystal may be unstable against one.", "Through its 6 O, Cu shares edges with 6 Cu, and corners with 6 As. Through its 4 O, As shares corners with 12 Cu.", "Another structure of this formula, one built by analogy with a form of Cu₂PO₄, in space group P-1, lies 13 meV per atom below the crystal. That structure has a formation energy of −0.966 eV per atom and 12.6 Å³ per atom, and is listed with 28 atoms in its primitive cell. On its own mesh of k-points, that structure's gap is zero in r²SCAN (a full calculation may find another magnetic order, and a gap that differs by about 1 eV).", "The magnetic order is undecided, since the lowest states are too close to rank with confidence."]}, "run_times": {"relaxation_and_ground_state": ["The learned potential PET-MAD, first guess at the structure, which DFT may not use (14 atoms): 23 s on 4 vCPUs (Intel Xeon).", "r²SCAN single point, 8 runs (14 atoms): from 9 s (200 k-points, light settings) to 33 s (200 k-points, spin-polarised, light settings) on 4 vCPUs (Intel Xeon), summing to 2.3 min.", "r²SCAN single point, 13 runs (spin-polarised): from 6 s (14 atoms, 200 k-points, light settings) to 36 s (28 atoms, 108 k-points, light settings) on 16 vCPUs, summing to 3.0 min.", "r²SCAN relaxation, 6 runs (14 atoms, spin-polarised): from 6 s (245 k-points, 2 steps) to 34 s (600 k-points, 5 steps) on 16 vCPUs, summing to 1.8 min.", "r²SCAN single point with band energies, 2 runs (14 atoms, 600 k-points, spin-polarised): 8 s (bands at 3 k-points) and 36 s (bands at 153 k-points) on 16 vCPUs.", "Together these used 99 vCPU-minutes."]}}